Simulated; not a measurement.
{"formula": "VCoRuPt", "space_group": "Pmmm", "property": "magnetic ground state among collinear orders", "method": {"name": "r²SCAN", "program": "dft", "known_error": "On metals of V to Ni other than oxides and halides in our tests, it told rightly whether a magnet has a net moment or is an antiferromagnet in 82 of 96, made strong magnets' net moments 14% too large on average, and gave moments to 13 of 22 that have no magnetic order. Its competing phases and elements may have used any of our builds. Put on one zero, their energies agreed within 0.13 meV per atom in nine of ten, but about one magnetic run in fifty ended in another state."}, "notes": ["The moments are spins alone, and a site's is that within a sphere whose radius is about 0.4 of its atom's shortest bond.", "The values with spin–orbit coupling rest on a further run, with no atom moved and the spins started along c. All the others leave it out.", "Moments that are too large can reverse the polarisation's sign, as they do in iron.", "r²SCAN puts the magnetic metals Cr, Fe and Co too low in energy beside many of their compounds, so one that has been made can seem unstable, most of all where that element is among its competing phases.", "In our tests r²SCAN made most magnetic metals' net moments too large, a few by over half. A weak moment can be several times too large, and even a large one may not be real.", "The magnetic orders were compared without spin–orbit coupling, which is strong on Ru, and can change which is lowest."], "caution": "Some of these results are doubtful; see the notes after them.", "structure": {"cell": {"a": 3.621, "b": 3.811, "c": 3.861}, "sites": [["V", "1a", 0, 0, 0], ["Co", "1g", 0, 0.5, 0.5], ["Ru", "1f", 0.5, 0.5, 0], ["Pt", "1d", 0.5, 0, 0.5]], "relaxed_in": "r²SCAN", "starting_structure": "a calculated one from the Alexandria database"}, "values": {"magnetic_order": "ferrimagnetic", "kind_of_order_is_decided_in_this_method": true, "net_moment_μB_per_formula_unit": 1.51, "magnetisation_T": 0.33, "site_moments_μB": {"V": -1.2, "Co": 1.87, "Ru": 0.95, "Pt": 0.11}, "spin_polarisation_at_fermi_level_percent": -50, "with_spin_orbit": {"sizes_of_spin_moments_μB": {"V": 1.17, "Co": 1.86, "Ru": 0.92}, "net_spin_moment_μB_per_formula_unit": 1.5}, "without_it_on_the_same_k_points": {"sizes_of_spin_moments_μB": {"V": 1.2, "Co": 1.87, "Ru": 0.95}, "net_spin_moment_μB_per_formula_unit": 1.51}, "list_of_orders": [{"order": "the ground state's order (spins opposed in all of the Ru–V pairs at 2.63 Å, none of the Co–Co pairs at 3.62 Å, none at 3.81 Å and none at 3.86 Å)", "energy_meV_per_magnetic_atom": 0}, {"order": "spins opposed in none of the Co–Co pairs at 3.62 Å, all at 3.81 Å and all at 3.86 Å (no moment on V and no moment on Ru)", "energy_meV_per_magnetic_atom": 20}, {"order": "spins opposed in none of the Co–Co pairs at 3.62 Å, all at 3.81 Å and none at 3.86 Å (no moment on V and 0.2 μB on Ru)", "energy_meV_per_magnetic_atom": 28}]}, "ground_state": {"method": "r²SCAN", "program": "dft", "energy_above_hull_meV_per_atom": 33}, "notes_on_the_results": {"notes": ["By their coarse meshes of k-points, the list's energies can be several meV off.", "The polarisation is averaged over about 0.1 eV, and is negative since it favours the minority spin.", "Spins are opposed in all of the Ru–V pairs at 2.63 Å and in none of the Co–Ru pairs at 2.65 Å.", "This is the lowest state found from 15 collinear starts. The list's distances and energies, per V or Co or Ru atom, are from rougher runs with fewer k-points, on the structure relaxed from parallel spins. Some spins of a parallel start turned over by themselves, so there is no relaxed parallel state to compare with. The list leaves out further states, from +32 up."]}}